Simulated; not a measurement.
{"formula": "Zn2V3O8", "space_group": "C2/m", "property": "altermagnetism and spin splitting", "method": {"name": "r²SCAN+U (U = 1 eV on V)", "program": "dft", "known_error": "Its classing of a given order agreed with a second analysis for all 137 antiferromagnets in our tests, so it is as sure as the calculated order and structure."}, "notes": ["In the calculated order, spins are opposed in all of the V2–V2 pairs at 2.74 Å and in none of the V1–V2 pairs at 2.90 Å. An element's sites are numbered as they come in the structure. The real crystal's pattern can be another.", "The remaining notes are on the crystal's structure and ground state.", "r²SCAN+U can choose the wrong magnetic order, or give one to a crystal that really has none.", "A U can give moments to a compound with one d electron that really has none, as it does the metal SrVO₃, and VO₂, whose ions really pair."], "caution": "The crystal's structure or ground state is in some doubt; see the notes after the results.", "structure": {"cell": {"a": 9.859, "b": 5.848, "c": 4.905, "beta": 102.15}, "sites": [["Zn", "4i", 0.2892, 0, 0.9081], ["V", "2a", 0, 0, 0], ["V", "4h", 0, 0.2655, 0.5], ["O", "4i", 0.0997, 0, 0.356], ["O", "4i", 0.3948, 0, 0.6152], ["O", "8j", 0.1189, 0.2281, 0.8552]], "relaxed_in": "r²SCAN+U (U = 1 eV on V)", "starting_structure": "a calculated one from the Alexandria database"}, "values": {"is_altermagnet": false, "largest_spin_moment_within_a_sphere_μB": 0.8}, "ground_state": {"method": "r²SCAN+U", "program": "dft", "energy_above_hull_meV_per_atom": 46, "magnetic_order": "antiferromagnetic"}, "notes_on_the_results": {"notes": ["It isn't an altermagnet, since a translation takes one spin's atoms to the other's, which makes the two spins' bands the same at every k-point. None of the orders that were searched is one.", "The remaining notes are on the crystal's structure and ground state.", "Another structure of this formula, one from the Materials Project in space group P31c, lies 18 meV per atom below the crystal."]}}